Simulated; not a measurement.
{"formula": "Cu3Au", "space_group": "Pm-3m", "property": "relaxed structure and ground state", "method": {"name": "LDA", "program": "dft", "in_general": "The crystal is relaxed with density functional theory in a plane-wave PAW code, using LDA, the local density approximation, with spin. DFT starts from a learned potential's guess (PET-MAD or PET-OMat) where that lies near the starting structure, and from the starting structure too where the guess goes far. A few collinear magnetic orders are tried wherever a moment survives, and the relaxation keeps the starting symmetry unless such an order lowers it. All this is at 0 K, for perfectly ordered crystals, without zero-point energy, spin–orbit coupling, a Hubbard U or long-range dispersion forces.", "caveats": ["Its PAW files were made for PBE, and in tests two programs' LDA formation energies typically differed by 0.01 eV per atom, and by 0.02 in oxides.", "It also exists as a random alloy. This is the ordered form, which has the same cubic axes."]}, "structure": {"cell": {"a": 3.671}, "sites": [["Cu", "3c", 0, 0.5, 0.5], ["Au", "1a", 0, 0, 0]], "relaxed_in": "LDA", "starting_structure": "a measured one from the Crystallography Open Database", "before_relaxation": {"space_group": "Pm-3m", "cell": {"a": 3.74}, "sites": [["Cu", "3c", 0, 0.5, 0.5], ["Au", "1a", 0, 0, 0]]}}, "values": {"volume_Å3_per_atom": 12.37, "density_g_per_cm3": 13.01, "formation_energy_eV_per_atom": -0.043, "band_gap_eV": 0.0, "magnetic_order": "none"}, "measured": ["Measured at an unlisted temperature: a = 3.740 Å (Crystal Structures, page 89, 1973; COD 9013496). The relaxed volume is 5.4% smaller."], "notes_on_the_results": {"notes": ["Relaxed Cu₃Au: space group Pm-3m, 4 atoms in the primitive cell, 12.37 Å³ per atom, 13.01 g/cm³", "Neighbours: Cu has 8 Cu at 2.60 Å and 4 Au at 2.60 Å [cuboctahedron]. Au has 12 Cu at 2.60 Å [cuboctahedron]. The shortest Au–Au distance is 3.67 Å.", "Formation energy: −0.043 eV per atom, from fcc Cu (space group Fm-3m) and fcc Au (space group Fm-3m).", "Magnetism: no moments. No lower state came from starting with parallel spins.", "Band gap (LDA): none, so it is a metal. The density of states at the Fermi level, averaged over about 0.1 eV, is 0.26 per eV per atom."]}, "run_times": {"this_calculation": ["LDA single point, 4 runs (4 atoms): from 4 s (686 k-points, light settings) to 6 s (256 k-points, spin-polarised) on 4 vCPUs (AMD EPYC), summing to 20 s.", "LDA relaxation, 2 runs (4 atoms): 6 s (686 k-points, 5 steps) and 8 s (4,394 k-points, 2 steps) on 4 vCPUs (AMD EPYC).", "LDA single point with band energies (4 atoms, 864 k-points, bands at 176 k-points): 6 s on 4 vCPUs (AMD EPYC).", "Together these used 2.7 vCPU-minutes."]}}